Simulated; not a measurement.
{"material": "amorphous Ho₀.₉Ga₀.₁O₁.₅ on GaN", "family": "amorphous insulators on GaN and silicon carbide", "design": {"channel": "GaN", "host": "Ho", "guest": "Ga", "share": 0.1, "nitrogen": 0}, "what": "one periodic stack of amorphous Ho₀.₉Ga₀.₁O₁.₅ and GaN(0001), with two interfaces", "formula": "Ga124Ho38H18N120O72", "method": "Quenched from the melt with the learned potential PET-MAD, and partly relaxed in r²SCAN (our DFT code) with the channel's inner planes held. The barriers use this stack's line-up, HSE06 edges for the channel, and dielectric-dependent PBE0 edges for the vibrating glass. The channel is two mirrored halves, whose backs are capped with hydrogen and face each other across a gap.", "check_against_measurements": {"summary": "Barriers for holes were compared with 18 photoemission values from three groups, mostly of simple oxides on GaN. A change of insulator within one group's values was 0.63 eV off, against 1.03 eV for predicting no change, but among the metal oxides alone it was hardly better than predicting no change. Barriers for electrons failed the same check (1.6 eV off, no better than no change), and oxynitrides, the interface's own dipole and the other properties are unchecked.", "properties": {"barrier for holes": {"bar": "missed, with an error in a change of 0.63 eV, where 0.5 was allowed and predicting no change gives 1.03", "least_change_taken_as_resolved": "0.65 eV"}}, "failed": {"barrier for electrons": "an error in a change of 1.63 eV, against a bar of 0.50 and 1.60 for predicting no change"}}, "known_limit": "Against 12 measured cases on GaN and SiC, ten of this method's conduction edges were within about 0.8 eV, as often high as low. MgO's was about 3 eV too low, and that of an oxide of Al and Ti 1.5 eV too high. So a change in the barrier for electrons between insulators was no better than predicting none. Where our DFT code holds a lanthanide's 4f shell in the core, it uses pslibrary's PAW files with an added f projector. That projector was set by agreement with VASP, so a repeat in VASP isn't wholly independent.", "caveats": ["The learned potential treated Ho as Y. DFT has Ho with its 4f shell in the core, so the edges leave out any 4f levels.", "By our own rule, a cell is partly crystallised if its cations' strongest Bragg peak is over half a perfect crystal's. Glassy ones have 0.15 to 0.4 of it, and some lie between.", "The hybrid's gaps of these glasses can miss those of real films by about 2 eV either way. Silica's is 9.9 eV against a measured 8.9 (Afanas'ev and Stesmans, 2000), and MgO's barriers on GaN are 2.3 eV for holes and 0.1 for electrons, against a measured 1.2 and 2.8 (Supardan and colleagues, 2019)."], "quench_ps": 13.8, "partly_crystallised": false, "strongest_bragg_peak_of_the_cations": 0.316, "barriers_ev": {"electrons": 1.608, "holes": 0.752}, "r2scan_gap_at_one_k_point_ev": 2.071, "largest_force_left_ev_angstrom": 0.111, "structure_from_learned_potential": {"lattice_angstrom": [[9.567, 5.524, 0.0], [-9.567, 5.524, 0.0], [0.0, 0.0, 47.192]], "sites_fractional": [["Ga", 0.9989, 0.4996, 0.5862], ["Ga", 0.1647, 0.8321, 0.596], ["Ga", 0.0039, 0.9998, 0.5957], ["Ga", 0.1696, 0.3315, 0.5939], ["Ga", 0.3288, 0.663, 0.5949], ["Ga", 0.3422, 0.1645, 0.5937], ["Ga", 0.5024, 0.5006, 0.5953], ["Ga", 0.6665, 0.8316, 0.5943], ["Ga", 0.4928, 0.9947, 0.5995], ["Ga", 0.6658, 0.3261, 0.5958], ["Ga", 0.8325, 0.6677, 0.5953], ["Ga", 0.8332, 0.1671, 0.593], ["N", 0.1662, 0.6666, 0.5804], ["N", 0.3316, 0.9929, 0.5809], ["N", 0.1708, 0.1655, 0.5815], ["N", 0.3339, 0.5, 0.5811], ["N", 0.4965, 0.8309, 0.5826], ["N", 0.506, 0.336, 0.5809], ["N", 0.6678, 0.667, 0.5805], ["N", 0.8365, 0.0003, 0.5814], ["N", 0.6612, 0.1588, 0.5818], ["N", 0.8304, 0.4972, 0.5811], ["N", 0.9997, 0.8327, 0.5813], ["N", 0.003, 0.3339, 0.58], ["Ga", 0.169, 0.6692, 0.5386], ["Ga", 0.3338, 0.9988, 0.54], ["Ga", 0.1673, 0.1658, 0.5398], ["Ga", 0.3342, 0.5005, 0.5398], ["Ga", 0.4998, 0.8342, 0.5406], ["Ga", 0.5008, 0.3341, 0.5397], ["Ga", 0.6666, 0.6667, 0.5396], ["Ga", 0.834, 0.9993, 0.5398], ["Ga", 0.6643, 0.1647, 0.5402], ["Ga", 0.8303, 0.4996, 0.5389], ["Ga", 0.0002, 0.8335, 0.54], ["Ga", 0.0006, 0.3318, 0.5382], ["N", 0.0, 0.5, 0.5259], ["N", 0.1667, 0.8333, 0.5259], ["N", 0.0, 0.0, 0.5259], ["N", 0.1667, 0.3333, 0.5259], ["N", 0.3333, 0.6667, 0.5259], ["N", 0.3333, 0.1667, 0.5259], ["N", 0.5, 0.5, 0.5259], ["N", 0.6667, 0.8333, 0.5259], ["N", 0.5, 0.0, 0.5259], ["N", 0.6667, 0.3333, 0.5259], ["N", 0.8333, 0.6667, 0.5259], ["N", 0.8333, 0.1667, 0.5259], ["Ga", 0.0, 0.5, 0.4845], ["Ga", 0.1667, 0.8333, 0.4845], ["Ga", 0.0, 0.0, 0.4845], ["Ga", 0.1667, 0.3333, 0.4845], ["Ga", 0.3333, 0.6667, 0.4845], ["Ga", 0.3333, 0.1667, 0.4845], ["Ga", 0.5, 0.5, 0.4845], ["Ga", 0.6667, 0.8333, 0.4845], ["Ga", 0.5, 0.0, 0.4845], ["Ga", 0.6667, 0.3333, 0.4845], ["Ga", 0.8333, 0.6667, 0.4845], ["Ga", 0.8333, 0.1667, 0.4845], ["N", 0.1667, 0.6667, 0.4709], ["N", 0.3333, 1.0, 0.4709], ["N", 0.1667, 0.1667, 0.4709], ["N", 0.3333, 0.5, 0.4709], ["N", 0.5, 0.8333, 0.4709], ["N", 0.5, 0.3333, 0.4709], ["N", 0.6667, 0.6667, 0.4709], ["N", 0.8333, 1.0, 0.4709], ["N", 0.6667, 0.1667, 0.4709], ["N", 0.8333, 0.5, 0.4709], ["N", 0.0, 0.8333, 0.4709], ["N", 1.0, 0.3333, 0.4709], ["Ga", 0.1667, 0.6667, 0.4294], ["Ga", 0.3333, 1.0, 0.4294], ["Ga", 0.1667, 0.1667, 0.4294], ["Ga", 0.3333, 0.5, 0.4294], ["Ga", 0.5, 0.8333, 0.4294], ["Ga", 0.5, 0.3333, 0.4294], ["Ga", 0.6667, 0.6667, 0.4294], ["Ga", 0.8333, 1.0, 0.4294], ["Ga", 0.6667, 0.1667, 0.4294], ["Ga", 0.8333, 0.5, 0.4294], ["Ga", 0.0, 0.8333, 0.4294], ["Ga", 1.0, 0.3333, 0.4294], ["N", 0.0, 0.5, 0.4159], ["N", 0.1667, 0.8333, 0.4159], ["N", 0.0, 0.0, 0.4159], ["N", 0.1667, 0.3333, 0.4159], ["N", 0.3333, 0.6667, 0.4159], ["N", 0.3333, 0.1667, 0.4159], ["N", 0.5, 0.5, 0.4159], ["N", 0.6667, 0.8333, 0.4159], ["N", 0.5, 0.0, 0.4159], ["N", 0.6667, 0.3333, 0.4159], ["N", 0.8333, 0.6667, 0.4159], ["N", 0.8333, 0.1667, 0.4159], ["Ga", 0.0, 0.5, 0.3744], ["Ga", 0.1667, 0.8333, 0.3744], ["Ga", 0.0, 0.0, 0.3744], ["Ga", 0.1667, 0.3333, 0.3744], ["Ga", 0.3333, 0.6667, 0.3744], ["Ga", 0.3333, 0.1667, 0.3744], ["Ga", 0.5, 0.5, 0.3744], ["Ga", 0.6667, 0.8333, 0.3744], ["Ga", 0.5, 0.0, 0.3744], ["Ga", 0.6667, 0.3333, 0.3744], ["Ga", 0.8333, 0.6667, 0.3744], ["Ga", 0.8333, 0.1667, 0.3744], ["N", 0.1667, 0.6667, 0.3608], ["N", 0.3333, 1.0, 0.3608], ["N", 0.1667, 0.1667, 0.3608], ["N", 0.3333, 0.5, 0.3608], ["N", 0.5, 0.8333, 0.3608], ["N", 0.5, 0.3333, 0.3608], ["N", 0.6667, 0.6667, 0.3608], ["N", 0.8333, 1.0, 0.3608], ["N", 0.6667, 0.1667, 0.3608], ["N", 0.8333, 0.5, 0.3608], ["N", 0.0, 0.8333, 0.3608], ["N", 1.0, 0.3333, 0.3608], ["H", 0.3333, 1.0, 0.3392], ["H", 0.1667, 0.1667, 0.3392], ["H", 0.3333, 0.5, 0.3392], ["H", 0.5, 0.8333, 0.3392], ["H", 0.6667, 0.6667, 0.3392], ["H", 0.6667, 0.1667, 0.3392], ["H", 0.8333, 0.5, 0.3392], ["H", 0.0, 0.8333, 0.3392], ["H", 1.0, 0.3333, 0.3392], ["Ga", 0.0095, 0.5077, 0.9992], ["Ga", 0.1687, 0.8368, 0.998], ["Ga", 0.9994, 0.0009, 0.0068], ["Ga", 0.1655, 0.3332, 0.999], ["Ga", 0.3462, 0.6659, 0.0027], ["Ga", 0.3357, 0.1703, 0.9999], ["Ga", 0.502, 0.5041, 0.9978], ["Ga", 0.6663, 0.8357, 0.9969], ["Ga", 0.494, 0.9948, 0.9991], ["Ga", 0.6672, 0.3343, 0.0069], ["Ga", 0.8272, 0.6664, 0.9992], ["Ga", 0.8347, 0.1739, 0.9997], ["N", 0.1752, 0.6734, 0.0132], ["N", 0.3315, 0.0015, 0.0134], ["N", 0.167, 0.1675, 0.0139], ["N", 0.3332, 0.4918, 0.0145], ["N", 0.5078, 0.8397, 0.0146], ["N", 0.5021, 0.3376, 0.0141], ["N", 0.6651, 0.6706, 0.0132], ["N", 0.8335, 0.0045, 0.013], ["N", 0.6626, 0.1643, 0.0137], ["N", 0.8374, 0.5028, 0.0129], ["N", 0.9988, 0.8316, 0.013], ["N", 0.0019, 0.3382, 0.0136], ["Ga", 0.1684, 0.668, 0.0546], ["Ga", 0.3331, 0.9998, 0.0545], ["Ga", 0.1682, 0.1687, 0.0556], ["Ga", 0.3335, 0.4984, 0.0552], ["Ga", 0.5017, 0.8346, 0.0552], ["Ga", 0.4988, 0.3345, 0.0556], ["Ga", 0.6655, 0.6672, 0.0543], ["Ga", 0.8309, 0.9998, 0.0552], ["Ga", 0.6656, 0.1644, 0.0555], ["Ga", 0.8357, 0.5019, 0.0553], ["Ga", 0.0004, 0.8316, 0.0553], ["Ga", 0.0008, 0.3343, 0.0547], ["N", 0.0, 0.5, 0.0686], ["N", 0.1667, 0.8333, 0.0686], ["N", 0.0, 0.0, 0.0686], ["N", 0.1667, 0.3333, 0.0686], ["N", 0.3333, 0.6667, 0.0686], ["N", 0.3333, 0.1667, 0.0686], ["N", 0.5, 0.5, 0.0686], ["N", 0.6667, 0.8333, 0.0686], ["N", 0.5, 0.0, 0.0686], ["N", 0.6667, 0.3333, 0.0686], ["N", 0.8333, 0.6667, 0.0686], ["N", 0.8333, 0.1667, 0.0686], ["Ga", 0.0, 0.5, 0.1101], ["Ga", 0.1667, 0.8333, 0.1101], ["Ga", 0.0, 0.0, 0.1101], ["Ga", 0.1667, 0.3333, 0.1101], ["Ga", 0.3333, 0.6667, 0.1101], ["Ga", 0.3333, 0.1667, 0.1101], ["Ga", 0.5, 0.5, 0.1101], ["Ga", 0.6667, 0.8333, 0.1101], ["Ga", 0.5, 0.0, 0.1101], ["Ga", 0.6667, 0.3333, 0.1101], ["Ga", 0.8333, 0.6667, 0.1101], ["Ga", 0.8333, 0.1667, 0.1101], ["N", 0.1667, 0.6667, 0.1236], ["N", 0.3333, 1.0, 0.1236], ["N", 0.1667, 0.1667, 0.1236], ["N", 0.3333, 0.5, 0.1236], ["N", 0.5, 0.8333, 0.1236], ["N", 0.5, 0.3333, 0.1236], ["N", 0.6667, 0.6667, 0.1236], ["N", 0.8333, 1.0, 0.1236], ["N", 0.6667, 0.1667, 0.1236], ["N", 0.8333, 0.5, 0.1236], ["N", 0.0, 0.8333, 0.1236], ["N", 1.0, 0.3333, 0.1236], ["Ga", 0.1667, 0.6667, 0.1651], ["Ga", 0.3333, 1.0, 0.1651], ["Ga", 0.1667, 0.1667, 0.1651], ["Ga", 0.3333, 0.5, 0.1651], ["Ga", 0.5, 0.8333, 0.1651], ["Ga", 0.5, 0.3333, 0.1651], ["Ga", 0.6667, 0.6667, 0.1651], ["Ga", 0.8333, 1.0, 0.1651], ["Ga", 0.6667, 0.1667, 0.1651], ["Ga", 0.8333, 0.5, 0.1651], ["Ga", 0.0, 0.8333, 0.1651], ["Ga", 1.0, 0.3333, 0.1651], ["N", 0.0, 0.5, 0.1787], ["N", 0.1667, 0.8333, 0.1787], ["N", 0.0, 0.0, 0.1787], ["N", 0.1667, 0.3333, 0.1787], ["N", 0.3333, 0.6667, 0.1787], ["N", 0.3333, 0.1667, 0.1787], ["N", 0.5, 0.5, 0.1787], ["N", 0.6667, 0.8333, 0.1787], ["N", 0.5, 0.0, 0.1787], ["N", 0.6667, 0.3333, 0.1787], ["N", 0.8333, 0.6667, 0.1787], ["N", 0.8333, 0.1667, 0.1787], ["Ga", 0.0, 0.5, 0.2201], ["Ga", 0.1667, 0.8333, 0.2201], ["Ga", 0.0, 0.0, 0.2201], ["Ga", 0.1667, 0.3333, 0.2201], ["Ga", 0.3333, 0.6667, 0.2201], ["Ga", 0.3333, 0.1667, 0.2201], ["Ga", 0.5, 0.5, 0.2201], ["Ga", 0.6667, 0.8333, 0.2201], ["Ga", 0.5, 0.0, 0.2201], ["Ga", 0.6667, 0.3333, 0.2201], ["Ga", 0.8333, 0.6667, 0.2201], ["Ga", 0.8333, 0.1667, 0.2201], ["N", 0.1667, 0.6667, 0.2337], ["N", 0.3333, 1.0, 0.2337], ["N", 0.1667, 0.1667, 0.2337], ["N", 0.3333, 0.5, 0.2337], ["N", 0.5, 0.8333, 0.2337], ["N", 0.5, 0.3333, 0.2337], ["N", 0.6667, 0.6667, 0.2337], ["N", 0.8333, 1.0, 0.2337], ["N", 0.6667, 0.1667, 0.2337], ["N", 0.8333, 0.5, 0.2337], ["N", 0.0, 0.8333, 0.2337], ["N", 1.0, 0.3333, 0.2337], ["H", 0.3333, 1.0, 0.2553], ["H", 0.1667, 0.1667, 0.2553], ["H", 0.3333, 0.5, 0.2553], ["H", 0.5, 0.8333, 0.2553], ["H", 0.6667, 0.6667, 0.2553], ["H", 0.6667, 0.1667, 0.2553], ["H", 0.8333, 0.5, 0.2553], ["H", 0.0, 0.8333, 0.2553], ["H", 1.0, 0.3333, 0.2553], ["O", 0.3985, 0.6608, 0.9663], ["O", 0.8225, 0.5886, 0.7558], ["Ho", 0.965, 0.6742, 0.9326], ["Ga", 0.0215, 0.0438, 0.8159], ["O", 0.8414, 0.9905, 0.8007], ["O", 0.9262, 0.4852, 0.9058], ["Ho", 0.2842, 0.6031, 0.7755], ["Ho", 0.4078, 0.4248, 0.7086], ["Ho", 0.0436, 0.6934, 0.7428], ["Ho", 0.8301, 0.0053, 0.6562], ["Ho", 0.0007, 0.3477, 0.9342], ["O", 0.9911, 0.4071, 0.8525], ["Ho", 0.2955, 0.8219, 0.6673], ["O", 0.1819, 0.2433, 0.6974], ["O", 0.3216, 0.2, 0.9064], ["O", 0.6954, 0.8602, 0.9585], ["O", 0.0399, 0.5375, 0.9604], ["O", 0.1435, 0.2082, 0.7982], ["O", 0.475, 0.9747, 0.9604], ["O", 0.2605, 0.0955, 0.7503], ["O", 0.6634, 0.3746, 0.8579], ["Ho", 0.8036, 0.6293, 0.8594], ["O", 0.335, 0.7287, 0.8549], ["O", 0.4201, 0.8143, 0.7532], ["Ga", 0.1819, 0.4714, 0.6535], ["Ho", 0.4128, 0.0203, 0.7569], ["Ho", 0.1333, 0.3322, 0.8346], ["O", 0.5213, 0.4979, 0.9595], ["O", 0.9761, 0.1685, 0.7382], ["O", 0.289, 0.5188, 0.6854], ["O", 0.8778, 0.9062, 0.6927], ["O", 0.4707, 0.98, 0.6384], ["O", 0.3423, 0.1894, 0.962], ["Ho", 0.7592, 0.7142, 0.7222], ["Ho", 0.3404, 0.3681, 0.9338], ["Ho", 0.0807, 0.0433, 0.7217], ["O", 0.5134, 0.5188, 0.6335], ["O", 0.3777, 0.1643, 0.6311], ["O", 0.8096, 0.5996, 0.8145], ["Ho", 0.4969, 0.6811, 0.6593], ["Ho", 0.2666, 0.6972, 0.9423], ["Ga", 0.8185, 0.2805, 0.6583], ["O", 0.7511, 0.3635, 0.6862], ["O", 0.2042, 0.5127, 0.9133], ["O", 0.3499, 0.4091, 0.8455], ["O", 0.4477, 0.6622, 0.8058], ["O", 0.8408, 0.7201, 0.9036], ["O", 0.8326, 0.6596, 0.6337], ["Ho", 0.6945, 0.3656, 0.7523], ["Ho", 0.5832, 0.1725, 0.8185], ["O", 0.6696, 0.8379, 0.6333], ["O", 0.1369, 0.6993, 0.7858], ["Ho", 0.344, 0.2873, 0.7722], ["O", 0.7488, 0.1181, 0.6818], ["O", 0.856, 0.6318, 0.6921], ["O", 0.0403, 0.6892, 0.8492], ["O", 0.015, 0.0045, 0.6356], ["Ho", 0.5901, 0.8711, 0.786], ["Ho", 0.9559, 0.5143, 0.812], ["O", 0.8147, 0.6596, 0.9609], ["Ho", 0.2197, 0.8615, 0.8233], ["O", 0.275, 0.4357, 0.747], ["O", 0.8244, 0.1975, 0.962], ["O", 0.0059, 0.4201, 0.6697], ["Ho", 0.0954, 0.3654, 0.7165], ["Ho", 0.1341, 0.604, 0.8779], ["Ho", 0.4771, 0.6376, 0.8534], ["O", 0.9772, 0.8468, 0.7462], ["O", 0.5311, 0.4174, 0.7434], ["O", 0.5064, 0.5145, 0.897], ["O", 0.865, 0.1899, 0.6311], ["Ho", 0.8434, 0.7673, 0.7871], ["Ho", 0.5229, 0.1609, 0.6687], ["Ho", 0.9963, 0.8139, 0.6631], ["O", 0.1475, 0.8031, 0.6341], ["O", 0.8538, 0.1637, 0.9037], ["O", 0.1887, 0.9883, 0.6832], ["Ho", 0.4617, 0.9433, 0.8756], ["O", 0.709, 0.7633, 0.8494], ["O", 0.6866, 0.7857, 0.7578], ["O", 0.5053, 0.2279, 0.7816], ["O", 0.6776, 0.0853, 0.8509], ["O", 0.4849, 0.832, 0.6863], ["O", 0.5917, 0.6097, 0.6908], ["O", 0.1145, 0.6945, 0.6964], ["O", 0.0543, 0.9026, 0.8106], ["Ho", 0.6703, 0.0239, 0.9344], ["O", 0.1735, 0.3282, 0.6332], ["O", 0.6734, 0.0759, 0.7617], ["O", 0.2952, 0.6448, 0.6351], ["O", 0.0094, 0.1134, 0.8508], ["O", 0.5059, 0.0839, 0.7146], ["Ho", 0.8986, 0.195, 0.7772], ["O", 0.1521, 0.3188, 0.9603], ["Ho", 0.6554, 0.6781, 0.9301], ["Ho", 0.3486, 0.0437, 0.9321], ["Ho", 0.7868, 0.2922, 0.8793], ["O", 0.4592, 0.3108, 0.6786], ["O", 0.961, 0.46, 0.7313], ["Ho", 0.4382, 0.2982, 0.8698], ["Ho", 0.2308, 0.1779, 0.6568], ["O", 0.0883, 0.4229, 0.7964], ["O", 0.3919, 0.0787, 0.8494], ["O", 0.437, 0.9586, 0.8026], ["O", 0.6896, 0.3194, 0.6351], ["O", 0.2639, 0.8247, 0.9053], ["O", 0.6048, 0.8669, 0.8968], ["Ga", 0.9373, 0.5171, 0.6942], ["Ho", 0.6691, 0.4965, 0.6607], ["O", 0.7894, 0.319, 0.7932], ["Ho", 0.7923, 0.9833, 0.8672], ["Ho", 0.6249, 0.9784, 0.7169], ["O", 0.1641, 0.8354, 0.9585], ["O", 0.5537, 0.1104, 0.9077]]}, "structure_after_r2scan": {"lattice_angstrom": [[9.567, 5.524, 0.0], [-9.567, 5.524, 0.0], [0.0, 0.0, 47.192]], "sites_fractional": [["Ga", 0.9988, 0.4996, 0.5868], ["Ga", 0.1654, 0.8323, 0.5975], ["Ga", 0.0023, 0.9992, 0.5961], ["Ga", 0.1694, 0.3314, 0.5942], ["Ga", 0.3279, 0.6621, 0.5949], ["Ga", 0.3404, 0.163, 0.5942], ["Ga", 0.5028, 0.4989, 0.5948], ["Ga", 0.6661, 0.8308, 0.594], ["Ga", 0.4923, 0.9929, 0.5991], ["Ga", 0.6657, 0.3258, 0.5958], ["Ga", 0.8321, 0.6668, 0.5957], ["Ga", 0.8333, 0.1672, 0.5937], ["N", 0.1657, 0.6672, 0.5808], ["N", 0.3312, 0.9923, 0.5811], ["N", 0.1698, 0.1648, 0.5817], ["N", 0.3341, 0.4993, 0.581], ["N", 0.4959, 0.8296, 0.5823], ["N", 0.5047, 0.3332, 0.5809], ["N", 0.6683, 0.6665, 0.5803], ["N", 0.8359, 0.0004, 0.5814], ["N", 0.6616, 0.1586, 0.5819], ["N", 0.83, 0.4967, 0.5812], ["N", 0.0004, 0.8324, 0.5819], ["N", 0.0027, 0.3336, 0.5802], ["Ga", 0.1689, 0.6696, 0.539], ["Ga", 0.3334, 0.9985, 0.5403], ["Ga", 0.1672, 0.1657, 0.5401], ["Ga", 0.3341, 0.5004, 0.5398], ["Ga", 0.4996, 0.834, 0.5406], ["Ga", 0.5006, 0.3335, 0.5399], ["Ga", 0.6669, 0.6667, 0.5397], ["Ga", 0.834, 0.9995, 0.54], ["Ga", 0.6644, 0.1646, 0.5404], ["Ga", 0.8303, 0.4997, 0.5392], ["Ga", 0.0006, 0.8336, 0.5405], ["Ga", 0.0006, 0.3318, 0.5385], ["N", 0.0, 0.5, 0.5259], ["N", 0.1667, 0.8333, 0.5259], ["N", 0.0, 0.0, 0.5259], ["N", 0.1667, 0.3333, 0.5259], ["N", 0.3333, 0.6667, 0.5259], ["N", 0.3333, 0.1667, 0.5259], ["N", 0.5, 0.5, 0.5259], ["N", 0.6667, 0.8333, 0.5259], ["N", 0.5, 0.0, 0.5259], ["N", 0.6667, 0.3333, 0.5259], ["N", 0.8333, 0.6667, 0.5259], ["N", 0.8333, 0.1667, 0.5259], ["Ga", 0.0, 0.5, 0.4845], ["Ga", 0.1667, 0.8333, 0.4845], ["Ga", 0.0, 0.0, 0.4845], ["Ga", 0.1667, 0.3333, 0.4845], ["Ga", 0.3333, 0.6667, 0.4845], ["Ga", 0.3333, 0.1667, 0.4845], ["Ga", 0.5, 0.5, 0.4845], ["Ga", 0.6667, 0.8333, 0.4845], ["Ga", 0.5, 0.0, 0.4845], ["Ga", 0.6667, 0.3333, 0.4845], ["Ga", 0.8333, 0.6667, 0.4845], ["Ga", 0.8333, 0.1667, 0.4845], ["N", 0.1667, 0.6667, 0.4709], ["N", 0.3333, 1.0, 0.4709], ["N", 0.1667, 0.1667, 0.4709], ["N", 0.3333, 0.5, 0.4709], ["N", 0.5, 0.8333, 0.4709], ["N", 0.5, 0.3333, 0.4709], ["N", 0.6667, 0.6667, 0.4709], ["N", 0.8333, 1.0, 0.4709], ["N", 0.6667, 0.1667, 0.4709], ["N", 0.8333, 0.5, 0.4709], ["N", 0.0, 0.8333, 0.4709], ["N", 1.0, 0.3333, 0.4709], ["Ga", 0.1667, 0.6667, 0.4294], ["Ga", 0.3333, 1.0, 0.4294], ["Ga", 0.1667, 0.1667, 0.4294], ["Ga", 0.3333, 0.5, 0.4294], ["Ga", 0.5, 0.8333, 0.4294], ["Ga", 0.5, 0.3333, 0.4294], ["Ga", 0.6667, 0.6667, 0.4294], ["Ga", 0.8333, 1.0, 0.4294], ["Ga", 0.6667, 0.1667, 0.4294], ["Ga", 0.8333, 0.5, 0.4294], ["Ga", 0.0, 0.8333, 0.4294], ["Ga", 1.0, 0.3333, 0.4294], ["N", 0.0, 0.5, 0.4159], ["N", 0.1667, 0.8333, 0.4159], ["N", 0.0, 0.0, 0.4159], ["N", 0.1667, 0.3333, 0.4159], ["N", 0.3333, 0.6667, 0.4159], ["N", 0.3333, 0.1667, 0.4159], ["N", 0.5, 0.5, 0.4159], ["N", 0.6667, 0.8333, 0.4159], ["N", 0.5, 0.0, 0.4159], ["N", 0.6667, 0.3333, 0.4159], ["N", 0.8333, 0.6667, 0.4159], ["N", 0.8333, 0.1667, 0.4159], ["Ga", 0.0, 0.5, 0.3744], ["Ga", 0.1667, 0.8333, 0.3744], ["Ga", 0.0, 0.0, 0.3744], ["Ga", 0.1667, 0.3333, 0.3744], ["Ga", 0.3333, 0.6667, 0.3744], ["Ga", 0.3333, 0.1667, 0.3744], ["Ga", 0.5, 0.5, 0.3744], ["Ga", 0.6667, 0.8333, 0.3744], ["Ga", 0.5, 0.0, 0.3744], ["Ga", 0.6667, 0.3333, 0.3744], ["Ga", 0.8333, 0.6667, 0.3744], ["Ga", 0.8333, 0.1667, 0.3744], ["N", 0.1667, 0.6667, 0.3608], ["N", 0.3333, 1.0, 0.3608], ["N", 0.1667, 0.1667, 0.3608], ["N", 0.3333, 0.5, 0.3608], ["N", 0.5, 0.8333, 0.3608], ["N", 0.5, 0.3333, 0.3608], ["N", 0.6667, 0.6667, 0.3608], ["N", 0.8333, 1.0, 0.3608], ["N", 0.6667, 0.1667, 0.3608], ["N", 0.8333, 0.5, 0.3608], ["N", 0.0, 0.8333, 0.3608], ["N", 1.0, 0.3333, 0.3608], ["H", 0.3333, 1.0, 0.3392], ["H", 0.1667, 0.1667, 0.3392], ["H", 0.3333, 0.5, 0.3392], ["H", 0.5, 0.8333, 0.3392], ["H", 0.6667, 0.6667, 0.3392], ["H", 0.6667, 0.1667, 0.3392], ["H", 0.8333, 0.5, 0.3392], ["H", 0.0, 0.8333, 0.3392], ["H", 1.0, 0.3333, 0.3392], ["Ga", 0.0082, 0.5087, 0.9985], ["Ga", 0.1678, 0.8376, 0.9975], ["Ga", 0.9994, 0.0023, 0.0064], ["Ga", 0.1641, 0.3351, 0.9981], ["Ga", 0.3456, 0.6667, 0.0013], ["Ga", 0.335, 0.1707, 1.0], ["Ga", 0.5025, 0.5042, 0.999], ["Ga", 0.666, 0.8384, 0.9959], ["Ga", 0.4936, 0.9963, 0.9983], ["Ga", 0.6672, 0.3349, 0.0064], ["Ga", 0.8268, 0.6674, 0.9992], ["Ga", 0.8343, 0.1753, 0.9983], ["N", 0.1747, 0.6739, 0.0127], ["N", 0.3311, 0.002, 0.0132], ["N", 0.1665, 0.1697, 0.0136], ["N", 0.3326, 0.4937, 0.0141], ["N", 0.5066, 0.8401, 0.0139], ["N", 0.5019, 0.3371, 0.0144], ["N", 0.6659, 0.6735, 0.0132], ["N", 0.8332, 0.006, 0.0124], ["N", 0.6629, 0.165, 0.0133], ["N", 0.8368, 0.5039, 0.0128], ["N", 0.9986, 0.833, 0.0129], ["N", 0.0007, 0.3392, 0.013], ["Ga", 0.1685, 0.6681, 0.0542], ["Ga", 0.3332, 0.9997, 0.0543], ["Ga", 0.1682, 0.1692, 0.0553], ["Ga", 0.333, 0.4987, 0.0548], ["Ga", 0.5015, 0.8345, 0.0546], ["Ga", 0.4989, 0.3343, 0.0556], ["Ga", 0.6659, 0.6681, 0.0542], ["Ga", 0.8306, 0.0, 0.0547], ["Ga", 0.6656, 0.1643, 0.0551], ["Ga", 0.8357, 0.5019, 0.0551], ["Ga", 0.0005, 0.8319, 0.0551], ["Ga", 0.0006, 0.3344, 0.0542], ["N", 0.0, 0.5, 0.0686], ["N", 0.1667, 0.8333, 0.0686], ["N", 0.0, 0.0, 0.0686], ["N", 0.1667, 0.3333, 0.0686], ["N", 0.3333, 0.6667, 0.0686], ["N", 0.3333, 0.1667, 0.0686], ["N", 0.5, 0.5, 0.0686], ["N", 0.6667, 0.8333, 0.0686], ["N", 0.5, 0.0, 0.0686], ["N", 0.6667, 0.3333, 0.0686], ["N", 0.8333, 0.6667, 0.0686], ["N", 0.8333, 0.1667, 0.0686], ["Ga", 0.0, 0.5, 0.1101], ["Ga", 0.1667, 0.8333, 0.1101], ["Ga", 0.0, 0.0, 0.1101], ["Ga", 0.1667, 0.3333, 0.1101], ["Ga", 0.3333, 0.6667, 0.1101], ["Ga", 0.3333, 0.1667, 0.1101], ["Ga", 0.5, 0.5, 0.1101], ["Ga", 0.6667, 0.8333, 0.1101], ["Ga", 0.5, 0.0, 0.1101], ["Ga", 0.6667, 0.3333, 0.1101], ["Ga", 0.8333, 0.6667, 0.1101], ["Ga", 0.8333, 0.1667, 0.1101], ["N", 0.1667, 0.6667, 0.1236], ["N", 0.3333, 1.0, 0.1236], ["N", 0.1667, 0.1667, 0.1236], ["N", 0.3333, 0.5, 0.1236], ["N", 0.5, 0.8333, 0.1236], ["N", 0.5, 0.3333, 0.1236], ["N", 0.6667, 0.6667, 0.1236], ["N", 0.8333, 1.0, 0.1236], ["N", 0.6667, 0.1667, 0.1236], ["N", 0.8333, 0.5, 0.1236], ["N", 0.0, 0.8333, 0.1236], ["N", 1.0, 0.3333, 0.1236], ["Ga", 0.1667, 0.6667, 0.1651], ["Ga", 0.3333, 1.0, 0.1651], ["Ga", 0.1667, 0.1667, 0.1651], ["Ga", 0.3333, 0.5, 0.1651], ["Ga", 0.5, 0.8333, 0.1651], ["Ga", 0.5, 0.3333, 0.1651], ["Ga", 0.6667, 0.6667, 0.1651], ["Ga", 0.8333, 1.0, 0.1651], ["Ga", 0.6667, 0.1667, 0.1651], ["Ga", 0.8333, 0.5, 0.1651], ["Ga", 0.0, 0.8333, 0.1651], ["Ga", 1.0, 0.3333, 0.1651], ["N", 0.0, 0.5, 0.1787], ["N", 0.1667, 0.8333, 0.1787], ["N", 0.0, 0.0, 0.1787], ["N", 0.1667, 0.3333, 0.1787], ["N", 0.3333, 0.6667, 0.1787], ["N", 0.3333, 0.1667, 0.1787], ["N", 0.5, 0.5, 0.1787], ["N", 0.6667, 0.8333, 0.1787], ["N", 0.5, 0.0, 0.1787], ["N", 0.6667, 0.3333, 0.1787], ["N", 0.8333, 0.6667, 0.1787], ["N", 0.8333, 0.1667, 0.1787], ["Ga", 0.0, 0.5, 0.2201], ["Ga", 0.1667, 0.8333, 0.2201], ["Ga", 0.0, 0.0, 0.2201], ["Ga", 0.1667, 0.3333, 0.2201], ["Ga", 0.3333, 0.6667, 0.2201], ["Ga", 0.3333, 0.1667, 0.2201], ["Ga", 0.5, 0.5, 0.2201], ["Ga", 0.6667, 0.8333, 0.2201], ["Ga", 0.5, 0.0, 0.2201], ["Ga", 0.6667, 0.3333, 0.2201], ["Ga", 0.8333, 0.6667, 0.2201], ["Ga", 0.8333, 0.1667, 0.2201], ["N", 0.1667, 0.6667, 0.2337], ["N", 0.3333, 1.0, 0.2337], ["N", 0.1667, 0.1667, 0.2337], ["N", 0.3333, 0.5, 0.2337], ["N", 0.5, 0.8333, 0.2337], ["N", 0.5, 0.3333, 0.2337], ["N", 0.6667, 0.6667, 0.2337], ["N", 0.8333, 1.0, 0.2337], ["N", 0.6667, 0.1667, 0.2337], ["N", 0.8333, 0.5, 0.2337], ["N", 0.0, 0.8333, 0.2337], ["N", 1.0, 0.3333, 0.2337], ["H", 0.3333, 1.0, 0.2553], ["H", 0.1667, 0.1667, 0.2553], ["H", 0.3333, 0.5, 0.2553], ["H", 0.5, 0.8333, 0.2553], ["H", 0.6667, 0.6667, 0.2553], ["H", 0.6667, 0.1667, 0.2553], ["H", 0.8333, 0.5, 0.2553], ["H", 0.0, 0.8333, 0.2553], ["H", 1.0, 0.3333, 0.2553], ["O", 0.389, 0.6606, 0.9645], ["O", 0.8216, 0.6054, 0.7556], ["Ho", 0.9609, 0.6777, 0.9317], ["Ga", 0.0209, 0.0663, 0.8141], ["O", 0.8438, 0.0204, 0.7978], ["O", 0.9227, 0.4931, 0.9052], ["Ho", 0.2806, 0.6178, 0.7744], ["Ho", 0.4063, 0.4277, 0.7076], ["Ho", 0.0395, 0.7035, 0.7422], ["Ho", 0.8206, 0.0015, 0.6565], ["Ho", 0.9972, 0.3557, 0.9325], ["O", 0.9879, 0.4256, 0.8512], ["Ho", 0.3044, 0.8308, 0.6702], ["O", 0.1774, 0.2529, 0.6971], ["O", 0.3213, 0.2048, 0.9062], ["O", 0.6882, 0.8623, 0.9572], ["O", 0.0338, 0.539, 0.9597], ["O", 0.1685, 0.2307, 0.8007], ["O", 0.4745, 0.9819, 0.9596], ["O", 0.2636, 0.1151, 0.7475], ["O", 0.6614, 0.3976, 0.8584], ["Ho", 0.8028, 0.6487, 0.8576], ["O", 0.3254, 0.7492, 0.8521], ["O", 0.4205, 0.8259, 0.7517], ["Ga", 0.1783, 0.4719, 0.6537], ["Ho", 0.4143, 0.0369, 0.7541], ["Ho", 0.1341, 0.3504, 0.834], ["O", 0.5216, 0.4968, 0.9611], ["O", 0.9812, 0.1865, 0.7387], ["O", 0.29, 0.5219, 0.6848], ["O", 0.8673, 0.9073, 0.6929], ["O", 0.4692, 0.9793, 0.6379], ["O", 0.3379, 0.1888, 0.9622], ["Ho", 0.7531, 0.7185, 0.7216], ["Ho", 0.3409, 0.3636, 0.9359], ["Ho", 0.0724, 0.0523, 0.7214], ["O", 0.517, 0.5133, 0.6328], ["O", 0.3675, 0.1592, 0.6318], ["O", 0.8112, 0.6175, 0.8131], ["Ho", 0.4927, 0.672, 0.6574], ["Ho", 0.2573, 0.6995, 0.9412], ["Ga", 0.8151, 0.28, 0.6595], ["O", 0.75, 0.3667, 0.6866], ["O", 0.1928, 0.5263, 0.9117], ["O", 0.3498, 0.441, 0.8482], ["O", 0.4477, 0.6867, 0.8041], ["O", 0.8323, 0.718, 0.9038], ["O", 0.8333, 0.6583, 0.6341], ["Ho", 0.6971, 0.3845, 0.7535], ["Ho", 0.5671, 0.1805, 0.8179], ["O", 0.6667, 0.8354, 0.6328], ["O", 0.1334, 0.71, 0.7848], ["Ho", 0.3446, 0.3013, 0.7705], ["O", 0.7351, 0.114, 0.6812], ["O", 0.8576, 0.6375, 0.6928], ["O", 0.0353, 0.7057, 0.8484], ["O", 0.0076, 0.0035, 0.6359], ["Ho", 0.5891, 0.8898, 0.7832], ["Ho", 0.9547, 0.5294, 0.8115], ["O", 0.8136, 0.6618, 0.9609], ["Ho", 0.2159, 0.8774, 0.8222], ["O", 0.2787, 0.4522, 0.7467], ["O", 0.8226, 0.1998, 0.9606], ["O", 0.0038, 0.4214, 0.6705], ["Ho", 0.1016, 0.38, 0.717], ["Ho", 0.1311, 0.6219, 0.8767], ["Ho", 0.4734, 0.6674, 0.8493], ["O", 0.9764, 0.8574, 0.7456], ["O", 0.5359, 0.4337, 0.7421], ["O", 0.5011, 0.5056, 0.9019], ["O", 0.862, 0.1899, 0.6318], ["Ho", 0.8457, 0.7849, 0.7855], ["Ho", 0.5165, 0.1624, 0.6659], ["Ho", 0.9954, 0.8176, 0.6634], ["O", 0.1527, 0.81, 0.6359], ["O", 0.8454, 0.1755, 0.9017], ["O", 0.1686, 0.9953, 0.6845], ["Ho", 0.4549, 0.9591, 0.8747], ["O", 0.7058, 0.7811, 0.8481], ["O", 0.6879, 0.8039, 0.7565], ["O", 0.5031, 0.2406, 0.7795], ["O", 0.6689, 0.1015, 0.8493], ["O", 0.4857, 0.8188, 0.6849], ["O", 0.5906, 0.6079, 0.6894], ["O", 0.1167, 0.6977, 0.6973], ["O", 0.0482, 0.9198, 0.8096], ["Ho", 0.6643, 0.0305, 0.9325], ["O", 0.1718, 0.3293, 0.6333], ["O", 0.6617, 0.0968, 0.7573], ["O", 0.2943, 0.6426, 0.6346], ["O", 1.0, 0.1343, 0.8487], ["O", 0.4585, 0.0369, 0.7067], ["Ho", 0.8862, 0.2153, 0.7749], ["O", 0.1482, 0.3249, 0.9593], ["Ho", 0.6524, 0.6725, 0.9318], ["Ho", 0.3448, 0.0465, 0.9313], ["Ho", 0.7876, 0.3119, 0.8774], ["O", 0.4537, 0.3107, 0.6782], ["O", 0.9575, 0.467, 0.7326], ["Ho", 0.442, 0.3311, 0.8721], ["Ho", 0.2227, 0.1786, 0.6577], ["O", 0.0845, 0.4331, 0.7955], ["O", 0.3837, 0.0823, 0.8473], ["O", 0.4312, 0.9741, 0.7992], ["O", 0.6869, 0.3199, 0.635], ["O", 0.2598, 0.833, 0.9047], ["O", 0.5962, 0.8855, 0.8934], ["Ga", 0.9367, 0.5207, 0.6949], ["Ho", 0.6712, 0.4982, 0.6614], ["O", 0.784, 0.3357, 0.7932], ["Ho", 0.7847, 0.0036, 0.8653], ["Ho", 0.6076, 0.9699, 0.7148], ["O", 0.1599, 0.8367, 0.9582], ["O", 0.5452, 0.1165, 0.9079]]}, "definitions": "The barrier for holes is the channel's valence edge less the insulator's, and that for electrons is the insulator's conduction edge less the channel's. By our own rule, the glass's valence edge passes over one filled level for every 20 anions, which in oxides usually puts it 0.2 to 0.7 eV under the highest, and with nitrogen can put it further. Its conduction edge passes over up to as many empty levels that are spread over fewer than ten atoms.", "run_times": ["r²SCAN and HSE06 on the channel's crystal in our DFT code (4 atoms): 11 s on 16 vCPUs (Intel Xeon).", "melt, quench and vibrations of the glass with PET-MAD, 6 runs (100 atoms): 1,534 to 1,810 s each on 4 vCPUs (AMD EPYC).", "r²SCAN relaxation of the glass in our DFT code, 6 runs (100 atoms): 187 to 495 s each on 16 vCPUs (AMD EPYC, Intel Xeon).", "levels of the glass in our DFT code, once with HSE06 and twice with dielectric-dependent PBE0, 6 runs (100 atoms): 275 to 605 s each on 16 vCPUs (AMD EPYC, Intel Xeon).", "melt and quench of the insulator on the channel with PET-MAD, 10 runs (282 atoms): 1,036 to 2,032 s each on 16 vCPUs (AMD EPYC, Intel Xeon).", "r²SCAN relaxation of the stack in our DFT code, 10 runs (372 atoms): 515 to 974 s each on 16 vCPUs (Intel Xeon)."]}